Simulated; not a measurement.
{"material": "amorphous Hf₀.₆Al₀.₄O₁.₈ on AlGaAs₂", "family": "amorphous insulators on silicon, germanium and other cubic channels", "design": {"channel": "AlGaAs2", "host": "Hf", "guest": "Al", "share": 0.4, "nitrogen": 0}, "what": "one periodic stack of amorphous Hf₀.₆Al₀.₄O₁.₈ and AlGaAs₂(001), with two interfaces", "formula": "Al44Ga24Hf30As40O102", "method": "A stack is periodic, with two abrupt interfaces on AlGaAs₂(001), and has no native oxide, interlayer, hydrogen or fixed charge. Both of the channel's faces end in Al and Ga. The insulator has just enough extra anions to take the electrons of the faces' cut bonds. The channel is an unstrained, ordered cell of eight atoms, and not a random alloy. The insulator was melted and quenched between the faces by the learned potential PET-MAD, with every mass set to 25 u, under restraints that keep the channel whole, its back bonds free of anions, the anions apart and the film unpolarised. Then r²SCAN relaxed it for up to about eight steps at one k-point, with the channel's inner planes held, and lined up the two sides by the potentials at their atoms. The insulator's edges are medians over 6 cells of the glass alone, which PET-MAD quenched and r²SCAN relaxed. They are from PBE0 with 1/ε∞ of exact exchange, in one snapshot of PET-MAD's zero-point and 300 K vibrations. The channel's edges are HSE06's at r²SCAN's lattice, with the valence edge raised as spin–orbit coupling raises r²SCAN's. The code is our DFT code, but for the channel's lattice and spin–orbit shift and the glass's ε∞, which are VASP's.", "check_against_measurements": {"summary": "This method failed its check, against internal photoemission from one group on 12 channels and photoemission from seven groups on silicon. Between channels, a change in the insulator's conduction edge over the channel's valence edge was 0.68 eV off (root mean square), where 0.5 was allowed and predicting no change gives 0.70. A change of insulator was 0.69 eV off for electrons, against 0.64, and 0.87 for holes, against 0.92. Without silica, both were about twice as far off as predicting no change. Against internal photoemission, the conduction edges of insulators other than silica lay 0.5 eV too low on silicon, on average, and 0.5 eV too high on germanium. Barriers for holes were 0.7 eV too high on average, and Al₂O₃'s and HfO₂'s on silicon 0.9 to 2.3 eV too high. Nine of the alloy channels weren't compared, SiGe among them. The channel's gap, which the barrier for electrons subtracts, is unchecked, as are the density, the permittivity and the bonds.", "properties": {}}, "caveats": ["The potential feels no long-range field, and it sets where the ions near the interface end up, and so the interface's dipole. Melting eight pairs again in r²SCAN moved their mean barriers by up to 0.7 eV, and the standard errors leave that out.", "A stack has a gap if r²SCAN gives it over 0.3 eV at its one k-point. The others are averaged in, and the mean is unsound if they are the majority.", "By our own rule, a cell is partly crystallised if its cations' strongest Bragg peak is over half a perfect crystal's. Glassy ones have 0.15 to 0.4 of it, and some lie between.", "The hybrid's gaps of these glasses can miss those of real films by about 2 eV either way. Silica's is 9.9 eV against a measured 8.9 (Afanas'ev and Stesmans, 2000)."], "this_stack": {"electron_barrier_ev": 1.405, "hole_barrier_ev": 3.444, "r2scan_gap_at_one_k_point_ev": 2.107}, "mean_of_all_stacks": {"electron_barrier_ev": 1.613, "hole_barrier_ev": 3.233, "percent_with_a_gap": 100.0}, "partly_crystallised": false, "strongest_bragg_peak_of_the_cations": 0.221, "mean_atom_of_the_channel_faces": {"bonds_to_insulator_anions": 2.062, "bonds_to_insulator_cations": 0.188, "bonds_along_the_face": 0.0, "share_with_under_four_bonds": 0.0}, "largest_force_left_ev_angstrom": 0.116, "quench_ps": 13.8, "structure_from_learned_potential": {"lattice_angstrom": [[11.347, 0.0, 0.0], [0.0, 11.347, 0.0], [0.0, 0.0, 31.883]], "sites_fractional": [["Al", 0.0154, 0.0064, 0.4398], ["Ga", 0.2267, 0.2239, 0.4374], ["Al", 0.0087, 0.5355, 0.4463], ["Ga", 0.2381, 0.7329, 0.4435], ["Al", 0.5188, 0.0141, 0.4521], ["Ga", 0.7358, 0.2085, 0.449], ["Al", 0.518, 0.5041, 0.4465], ["Ga", 0.7196, 0.7147, 0.4497], ["As", 0.1171, 0.3813, 0.4026], ["As", 0.3825, 0.1188, 0.4014], ["As", 0.134, 0.8733, 0.398], ["As", 0.3793, 0.6195, 0.4019], ["As", 0.6376, 0.3692, 0.4037], ["As", 0.8738, 0.1198, 0.3989], ["As", 0.6201, 0.8704, 0.4058], ["As", 0.868, 0.6306, 0.4002], ["Al", 0.9967, 0.2524, 0.3566], ["Ga", 0.2558, 0.0003, 0.3553], ["Al", 0.9986, 0.7523, 0.3562], ["Ga", 0.2499, 0.4977, 0.3569], ["Al", 0.5043, 0.253, 0.3578], ["Ga", 0.7468, 0.9936, 0.3572], ["Al", 0.4983, 0.7506, 0.3574], ["Ga", 0.7515, 0.496, 0.3567], ["As", 0.1246, 0.125, 0.3114], ["As", 0.3754, 0.375, 0.3114], ["As", 0.1246, 0.625, 0.3114], ["As", 0.3754, 0.875, 0.3114], ["As", 0.6246, 0.125, 0.3114], ["As", 0.8754, 0.375, 0.3114], ["As", 0.6246, 0.625, 0.3114], ["As", 0.8754, 0.875, 0.3114], ["Al", 0.0, 0.0, 0.2669], ["Ga", 0.25, 0.25, 0.2669], ["Al", 0.0, 0.5, 0.2669], ["Ga", 0.25, 0.75, 0.2669], ["Al", 0.5, 0.0, 0.2669], ["Ga", 0.75, 0.25, 0.2669], ["Al", 0.5, 0.5, 0.2669], ["Ga", 0.75, 0.75, 0.2669], ["As", 0.1246, 0.375, 0.2224], ["As", 0.3754, 0.125, 0.2224], ["As", 0.1246, 0.875, 0.2224], ["As", 0.3754, 0.625, 0.2224], ["As", 0.6246, 0.375, 0.2224], ["As", 0.8754, 0.125, 0.2224], ["As", 0.6246, 0.875, 0.2224], ["As", 0.8754, 0.625, 0.2224], ["Al", 0.0, 0.25, 0.178], ["Ga", 0.25, 0.0, 0.178], ["Al", 0.0, 0.75, 0.178], ["Ga", 0.25, 0.5, 0.178], ["Al", 0.5, 0.25, 0.178], ["Ga", 0.75, 0.0, 0.178], ["Al", 0.5, 0.75, 0.178], ["Ga", 0.75, 0.5, 0.178], ["As", 0.1246, 0.125, 0.1335], ["As", 0.3754, 0.375, 0.1335], ["As", 0.1246, 0.625, 0.1335], ["As", 0.3754, 0.875, 0.1335], ["As", 0.6246, 0.125, 0.1335], ["As", 0.8754, 0.375, 0.1335], ["As", 0.6246, 0.625, 0.1335], ["As", 0.8754, 0.875, 0.1335], ["Al", 0.0021, 0.0004, 0.0887], ["Ga", 0.2459, 0.2547, 0.0889], ["Al", 0.004, 0.5023, 0.0875], ["Ga", 0.2508, 0.7447, 0.0867], ["Al", 0.4974, 0.0051, 0.0885], ["Ga", 0.7489, 0.2482, 0.0883], ["Al", 0.5072, 0.4967, 0.0867], ["Ga", 0.7485, 0.7475, 0.0879], ["As", 0.1345, 0.385, 0.0421], ["As", 0.3762, 0.1392, 0.0459], ["As", 0.1219, 0.8747, 0.0419], ["As", 0.3845, 0.6211, 0.0418], ["As", 0.6298, 0.367, 0.0385], ["As", 0.8826, 0.1322, 0.0448], ["As", 0.624, 0.8786, 0.0449], ["As", 0.8739, 0.6192, 0.0424], ["Al", 0.0048, 0.2625, 0.9991], ["Ga", 0.2611, 0.0012, 0.0039], ["Al", 0.9693, 0.7711, 0.9999], ["Ga", 0.2906, 0.4733, 0.9937], ["Al", 0.4934, 0.2544, 0.9913], ["Ga", 0.7669, 0.9928, 0.0049], ["Al", 0.4805, 0.7748, 0.9997], ["Ga", 0.7867, 0.462, 0.9959], ["O", 0.8584, 0.3543, 0.5667], ["O", 0.2457, 0.5593, 0.9481], ["O", 0.2826, 0.0497, 0.9444], ["O", 0.0259, 0.4994, 0.907], ["O", 0.6121, 0.2186, 0.7799], ["Hf", 0.1289, 0.646, 0.9172], ["Hf", 0.7999, 0.8162, 0.8372], ["O", 0.2531, 0.8025, 0.5911], ["O", 0.169, 0.8581, 0.8028], ["Al", 0.2597, 0.2607, 0.7281], ["O", 0.1139, 0.1105, 0.4618], ["O", 0.0635, 0.0673, 0.8972], ["O", 0.6903, 0.1784, 0.5693], ["Hf", 0.5587, 0.7579, 0.8968], ["O", 0.5208, 0.1173, 0.9646], ["O", 0.4765, 0.4751, 0.6319], ["Hf", 0.724, 0.2974, 0.8241], ["O", 0.1616, 0.8052, 0.8832], ["Hf", 0.1155, 0.9088, 0.589], ["O", 0.8487, 0.8547, 0.5901], ["O", 0.632, 0.3142, 0.6247], ["O", 0.4222, 0.9174, 0.7872], ["O", 0.2466, 0.3794, 0.762], ["O", 0.1298, 0.5385, 0.541], ["O", 0.8669, 0.8736, 0.9805], ["O", 0.6001, 0.3047, 0.9292], ["O", 0.7241, 0.231, 0.7014], ["Hf", 0.068, 0.933, 0.8519], ["Hf", 0.5802, 0.0397, 0.5453], ["Hf", 0.994, 0.1711, 0.7642], ["Hf", 0.9297, 0.5375, 0.7906], ["O", 0.7678, 0.003, 0.5322], ["Al", 0.4322, 0.336, 0.6588], ["O", 0.2779, 0.3301, 0.6779], ["O", 0.1201, 0.518, 0.6979], ["Al", 0.946, 0.1532, 0.8714], ["Al", 0.8225, 0.8962, 0.9278], ["O", 0.79, 0.402, 0.8716], ["O", 0.2426, 0.2099, 0.574], ["O", 0.4373, 0.6502, 0.561], ["O", 0.621, 0.1132, 0.4739], ["O", 0.7787, 0.1628, 0.8712], ["O", 0.9556, 0.864, 0.8092], ["O", 0.5034, 0.3686, 0.7078], ["O", 0.4515, 0.4016, 0.4755], ["Al", 0.0374, 0.8008, 0.7671], ["O", 0.0503, 0.2841, 0.5325], ["O", 0.7602, 0.7363, 0.5075], ["O", 0.5376, 0.7163, 0.955], ["Hf", 0.1564, 0.1298, 0.5251], ["O", 0.9035, 0.9195, 0.8809], ["O", 0.6832, 0.6512, 0.5998], ["O", 0.9221, 0.4796, 0.4847], ["Hf", 0.7065, 0.1465, 0.6412], ["O", 0.4049, 0.7037, 0.8645], ["O", 0.7692, 0.7761, 0.67], ["O", 0.0668, 0.3658, 0.6223], ["Hf", 0.6654, 0.4907, 0.6284], ["O", 0.0164, 0.7176, 0.9532], ["Hf", 0.9019, 0.9014, 0.6916], ["O", 0.0384, 0.4131, 0.8144], ["O", 0.0222, 0.1073, 0.8231], ["O", 0.0417, 0.7863, 0.5445], ["O", 0.8362, 0.2379, 0.4966], ["Hf", 0.8786, 0.858, 0.5259], ["Al", 0.1349, 0.6791, 0.5196], ["O", 0.3611, 0.5886, 0.71], ["O", 0.3487, 0.4155, 0.5534], ["Al", 0.4303, 0.9976, 0.9448], ["O", 0.8282, 0.1901, 0.7874], ["Hf", 0.4149, 0.3069, 0.8993], ["Hf", 0.7269, 0.0889, 0.7454], ["O", 0.9059, 0.3532, 0.9712], ["O", 0.6191, 0.465, 0.5607], ["Hf", 0.6997, 0.8333, 0.6139], ["Hf", 0.8593, 0.1457, 0.5517], ["Al", 0.9193, 0.3621, 0.5159], ["O", 0.6208, 0.773, 0.8306], ["O", 0.9398, 0.9179, 0.4736], ["O", 0.3469, 0.6148, 0.7927], ["O", 0.3907, 0.8954, 0.9851], ["O", 0.5107, 0.4503, 0.7802], ["Al", 0.4172, 0.0265, 0.747], ["Hf", 0.1716, 0.9991, 0.6886], ["Hf", 0.8147, 0.3872, 0.716], ["Hf", 0.4621, 0.5295, 0.8378], ["O", 0.5983, 0.6133, 0.4751], ["O", 0.5781, 0.8282, 0.5595], ["Al", 0.6605, 0.4431, 0.9012], ["Hf", 0.5796, 0.8537, 0.777], ["O", 0.9141, 0.0456, 0.7336], ["Hf", 0.6064, 0.6481, 0.5405], ["Al", 0.3973, 0.3165, 0.5141], ["O", 0.2465, 0.4989, 0.6157], ["Al", 0.9155, 0.336, 0.6173], ["O", 0.7463, 0.0261, 0.9454], ["O", 0.0773, 0.882, 0.7221], ["O", 0.8562, 0.6534, 0.8261], ["O", 0.2184, 0.0313, 0.6279], ["O", 0.3901, 0.3503, 0.9649], ["Hf", 0.1314, 0.4049, 0.8667], ["Hf", 0.5168, 0.5512, 0.7274], ["Al", 0.3824, 0.5281, 0.5904], ["O", 0.729, 0.9423, 0.7908], ["Hf", 0.1726, 0.3916, 0.5675], ["O", 0.0076, 0.0418, 0.5543], ["Hf", 0.2206, 0.5442, 0.7461], ["O", 0.7839, 0.4173, 0.7823], ["O", 0.6653, 0.5464, 0.6892], ["O", 0.0825, 0.6467, 0.7738], ["O", 0.2703, 0.7543, 0.5022], ["Al", 0.171, 0.4344, 0.6577], ["O", 0.4983, 0.2259, 0.5413], ["O", 0.8706, 0.1819, 0.6198], ["O", 0.2328, 0.2643, 0.897], ["O", 0.8824, 0.7801, 0.7376], ["O", 0.2246, 0.9733, 0.5395], ["O", 0.5697, 0.0059, 0.7354], ["O", 0.5309, 0.9398, 0.9085], ["O", 0.8624, 0.5588, 0.7305], ["O", 0.7369, 0.794, 0.8997], ["Hf", 0.6297, 0.1279, 0.9109], ["Al", 0.7682, 0.6796, 0.7152], ["Hf", 0.3693, 0.8492, 0.5478], ["O", 0.337, 0.4292, 0.8607], ["O", 0.3275, 0.9751, 0.7073], ["O", 0.9629, 0.3172, 0.7294], ["O", 0.1492, 0.1487, 0.7258], ["O", 0.3877, 0.1865, 0.7494], ["O", 0.2749, 0.2407, 0.4934], ["Al", 0.8971, 0.408, 0.916], ["O", 0.5801, 0.5715, 0.8846], ["O", 0.4343, 0.1974, 0.6361], ["Al", 0.3377, 0.1152, 0.6051], ["O", 0.1701, 0.5872, 0.8559], ["O", 0.0286, 0.9216, 0.6467], ["Al", 0.1682, 0.1463, 0.927], ["O", 0.62, 0.704, 0.7421], ["O", 0.7597, 0.0129, 0.6817], ["Hf", 0.2564, 0.7258, 0.8314], ["O", 0.829, 0.4234, 0.6513], ["O", 0.4743, 0.1547, 0.8816], ["O", 0.1042, 0.6461, 0.4648], ["O", 0.1023, 0.1749, 0.9739], ["Al", 0.498, 0.2993, 0.7579], ["O", 0.5631, 0.3704, 0.8554], ["O", 0.4701, 0.953, 0.4997], ["O", 0.766, 0.4937, 0.9398], ["O", 0.6402, 0.0022, 0.6106], ["O", 0.9895, 0.293, 0.889], ["Al", 0.605, 0.3092, 0.5684], ["O", 0.4249, 0.0083, 0.5773]]}, "structure_after_r2scan": {"lattice_angstrom": [[11.347, 0.0, 0.0], [0.0, 11.347, 0.0], [0.0, 0.0, 31.883]], "sites_fractional": [["Al", 0.014, 0.0038, 0.4401], ["Ga", 0.2244, 0.2229, 0.4382], ["Al", 0.0073, 0.5327, 0.4461], ["Ga", 0.2363, 0.7312, 0.4441], ["Al", 0.5161, 0.0127, 0.4518], ["Ga", 0.734, 0.2059, 0.4495], ["Al", 0.516, 0.5027, 0.4464], ["Ga", 0.7183, 0.7139, 0.4499], ["As", 0.1171, 0.3796, 0.403], ["As", 0.3804, 0.1193, 0.4019], ["As", 0.134, 0.872, 0.3986], ["As", 0.3775, 0.6187, 0.4023], ["As", 0.6376, 0.3677, 0.4044], ["As", 0.8725, 0.1182, 0.3994], ["As", 0.6199, 0.8691, 0.4061], ["As", 0.8669, 0.6308, 0.4006], ["Al", 0.9958, 0.2513, 0.3567], ["Ga", 0.255, 0.9998, 0.3552], ["Al", 0.9981, 0.7518, 0.3562], ["Ga", 0.2492, 0.4971, 0.3567], ["Al", 0.5035, 0.2529, 0.358], ["Ga", 0.746, 0.9923, 0.357], ["Al", 0.4974, 0.7497, 0.3574], ["Ga", 0.7511, 0.4956, 0.3567], ["As", 0.1246, 0.125, 0.3114], ["As", 0.3754, 0.375, 0.3114], ["As", 0.1246, 0.625, 0.3114], ["As", 0.3754, 0.875, 0.3114], ["As", 0.6246, 0.125, 0.3114], ["As", 0.8754, 0.375, 0.3114], ["As", 0.6246, 0.625, 0.3114], ["As", 0.8754, 0.875, 0.3114], ["Al", 0.0, 0.0, 0.2669], ["Ga", 0.25, 0.25, 0.2669], ["Al", 0.0, 0.5, 0.2669], ["Ga", 0.25, 0.75, 0.2669], ["Al", 0.5, 0.0, 0.2669], ["Ga", 0.75, 0.25, 0.2669], ["Al", 0.5, 0.5, 0.2669], ["Ga", 0.75, 0.75, 0.2669], ["As", 0.1246, 0.375, 0.2224], ["As", 0.3754, 0.125, 0.2224], ["As", 0.1246, 0.875, 0.2224], ["As", 0.3754, 0.625, 0.2224], ["As", 0.6246, 0.375, 0.2224], ["As", 0.8754, 0.125, 0.2224], ["As", 0.6246, 0.875, 0.2224], ["As", 0.8754, 0.625, 0.2224], ["Al", 0.0, 0.25, 0.178], ["Ga", 0.25, 0.0, 0.178], ["Al", 0.0, 0.75, 0.178], ["Ga", 0.25, 0.5, 0.178], ["Al", 0.5, 0.25, 0.178], ["Ga", 0.75, 0.0, 0.178], ["Al", 0.5, 0.75, 0.178], ["Ga", 0.75, 0.5, 0.178], ["As", 0.1246, 0.125, 0.1335], ["As", 0.3754, 0.375, 0.1335], ["As", 0.1246, 0.625, 0.1335], ["As", 0.3754, 0.875, 0.1335], ["As", 0.6246, 0.125, 0.1335], ["As", 0.8754, 0.375, 0.1335], ["As", 0.6246, 0.625, 0.1335], ["As", 0.8754, 0.875, 0.1335], ["Al", 0.9998, 0.0019, 0.0885], ["Ga", 0.2462, 0.2547, 0.0889], ["Al", 0.0027, 0.5034, 0.0878], ["Ga", 0.2489, 0.746, 0.0873], ["Al", 0.4947, 0.0081, 0.0883], ["Ga", 0.7463, 0.2506, 0.0886], ["Al", 0.5043, 0.4982, 0.0867], ["Ga", 0.7472, 0.7489, 0.0885], ["As", 0.1318, 0.3847, 0.0425], ["As", 0.3773, 0.1441, 0.0444], ["As", 0.1191, 0.8749, 0.0418], ["As", 0.3788, 0.6214, 0.042], ["As", 0.6262, 0.3689, 0.0384], ["As", 0.878, 0.1339, 0.0447], ["As", 0.6199, 0.8784, 0.0454], ["As", 0.8714, 0.6212, 0.0427], ["Al", 0.9993, 0.2649, 0.9998], ["Ga", 0.2565, 0.0051, 0.0051], ["Al", 0.964, 0.7736, 0.0003], ["Ga", 0.2838, 0.4733, 0.9939], ["Al", 0.4992, 0.2634, 0.986], ["Ga", 0.7596, 0.9955, 0.0054], ["Al", 0.4746, 0.7765, 0.0009], ["Ga", 0.7824, 0.4657, 0.9971], ["O", 0.8544, 0.3557, 0.5671], ["O", 0.2321, 0.5607, 0.9492], ["O", 0.2757, 0.0509, 0.9446], ["O", 0.0135, 0.5027, 0.9069], ["O", 0.6011, 0.2195, 0.7813], ["Hf", 0.1175, 0.648, 0.9178], ["Hf", 0.7904, 0.8186, 0.838], ["O", 0.2534, 0.8017, 0.5925], ["O", 0.1589, 0.8596, 0.8032], ["Al", 0.2502, 0.2633, 0.7279], ["O", 0.1126, 0.1083, 0.4624], ["O", 0.0555, 0.0693, 0.8972], ["O", 0.6878, 0.1778, 0.5692], ["Hf", 0.5501, 0.7592, 0.8975], ["O", 0.5139, 0.1172, 0.9638], ["O", 0.4711, 0.4738, 0.6322], ["Hf", 0.714, 0.2989, 0.8247], ["O", 0.1529, 0.8075, 0.8837], ["Hf", 0.1145, 0.9056, 0.5898], ["O", 0.8435, 0.8498, 0.5908], ["O", 0.6282, 0.3135, 0.6244], ["O", 0.4144, 0.9211, 0.7885], ["O", 0.2337, 0.3818, 0.7616], ["O", 0.1257, 0.5346, 0.5407], ["O", 0.8602, 0.8766, 0.982], ["O", 0.5881, 0.3039, 0.9317], ["O", 0.7146, 0.2329, 0.702], ["Hf", 0.0588, 0.9351, 0.8523], ["Hf", 0.5779, 0.0395, 0.5443], ["Hf", 0.9846, 0.174, 0.7643], ["Hf", 0.9174, 0.5391, 0.7909], ["O", 0.7665, 0.0009, 0.5333], ["Al", 0.4256, 0.336, 0.6591], ["O", 0.2708, 0.3321, 0.6778], ["O", 0.1136, 0.5223, 0.6971], ["Al", 0.9375, 0.1555, 0.8719], ["Al", 0.8167, 0.8953, 0.929], ["O", 0.7792, 0.4027, 0.8723], ["O", 0.2388, 0.2064, 0.5746], ["O", 0.4348, 0.6466, 0.561], ["O", 0.6195, 0.1097, 0.4746], ["O", 0.7697, 0.1627, 0.8706], ["O", 0.9457, 0.8651, 0.81], ["O", 0.4949, 0.3693, 0.7083], ["O", 0.4492, 0.4025, 0.4764], ["Al", 0.0262, 0.8028, 0.7677], ["O", 0.0445, 0.2794, 0.5339], ["O", 0.7586, 0.7356, 0.5081], ["O", 0.529, 0.7199, 0.9554], ["Hf", 0.1529, 0.1265, 0.5256], ["O", 0.8963, 0.9187, 0.8818], ["O", 0.679, 0.6496, 0.5998], ["O", 0.9204, 0.4756, 0.4841], ["Hf", 0.7005, 0.1467, 0.6413], ["O", 0.396, 0.7061, 0.8651], ["O", 0.7602, 0.7779, 0.6707], ["O", 0.0611, 0.3667, 0.6226], ["Hf", 0.6602, 0.4907, 0.6283], ["O", 0.0023, 0.7219, 0.9522], ["Hf", 0.8949, 0.9028, 0.6918], ["O", 0.0268, 0.4155, 0.8151], ["O", 0.0123, 0.1105, 0.8231], ["O", 0.0403, 0.7824, 0.5458], ["O", 0.834, 0.2347, 0.4973], ["Hf", 0.8774, 0.8559, 0.5268], ["Al", 0.1321, 0.6759, 0.5196], ["O", 0.3523, 0.5899, 0.7108], ["O", 0.3445, 0.4122, 0.5542], ["Al", 0.4222, 0.9974, 0.9458], ["O", 0.8193, 0.1944, 0.7871], ["Hf", 0.403, 0.3074, 0.8987], ["Hf", 0.7182, 0.0908, 0.7457], ["O", 0.901, 0.3582, 0.9724], ["O", 0.615, 0.4634, 0.5606], ["Hf", 0.6933, 0.8312, 0.6137], ["Hf", 0.8572, 0.1441, 0.5524], ["Al", 0.9158, 0.3602, 0.5163], ["O", 0.6108, 0.7758, 0.8309], ["O", 0.9397, 0.9169, 0.475], ["O", 0.3344, 0.6156, 0.7937], ["O", 0.3848, 0.8972, 0.9864], ["O", 0.501, 0.4519, 0.7807], ["Al", 0.4082, 0.0295, 0.748], ["Hf", 0.1635, 0.0009, 0.6891], ["Hf", 0.8044, 0.3891, 0.7163], ["Hf", 0.4523, 0.5327, 0.8385], ["O", 0.5962, 0.6125, 0.475], ["O", 0.5731, 0.8261, 0.5595], ["Al", 0.6497, 0.4438, 0.9021], ["Hf", 0.5704, 0.8563, 0.7775], ["O", 0.906, 0.0478, 0.7341], ["Hf", 0.6033, 0.645, 0.5402], ["Al", 0.3945, 0.3157, 0.5143], ["O", 0.2419, 0.4988, 0.6155], ["Al", 0.9097, 0.3367, 0.6177], ["O", 0.7375, 0.0253, 0.9454], ["O", 0.0681, 0.8844, 0.723], ["O", 0.8442, 0.6556, 0.826], ["O", 0.2166, 0.0288, 0.6288], ["O", 0.3824, 0.3536, 0.9636], ["Hf", 0.1202, 0.4078, 0.8673], ["Hf", 0.5077, 0.5514, 0.7276], ["Al", 0.3783, 0.5262, 0.5902], ["O", 0.7197, 0.9448, 0.7913], ["Hf", 0.1686, 0.3884, 0.5677], ["O", 0.005, 0.0384, 0.5554], ["Hf", 0.2099, 0.547, 0.7464], ["O", 0.7728, 0.4192, 0.7827], ["O", 0.6559, 0.5462, 0.6892], ["O", 0.0698, 0.648, 0.7739], ["O", 0.2672, 0.7528, 0.5031], ["Al", 0.1647, 0.4372, 0.6574], ["O", 0.4955, 0.2249, 0.5412], ["O", 0.8656, 0.1827, 0.6208], ["O", 0.2223, 0.2648, 0.8968], ["O", 0.873, 0.783, 0.7382], ["O", 0.222, 0.9711, 0.5406], ["O", 0.5602, 0.0091, 0.736], ["O", 0.522, 0.9435, 0.9081], ["O", 0.8511, 0.5616, 0.7309], ["O", 0.7277, 0.7966, 0.9002], ["Hf", 0.6183, 0.122, 0.9099], ["Al", 0.7581, 0.6826, 0.7158], ["Hf", 0.3676, 0.848, 0.5482], ["O", 0.3269, 0.4325, 0.8612], ["O", 0.317, 0.9751, 0.7094], ["O", 0.953, 0.3215, 0.7298], ["O", 0.1391, 0.1521, 0.7251], ["O", 0.3775, 0.1894, 0.7498], ["O", 0.2708, 0.2406, 0.4944], ["Al", 0.8866, 0.4099, 0.9169], ["O", 0.5707, 0.5739, 0.8856], ["O", 0.4297, 0.1961, 0.6372], ["Al", 0.335, 0.113, 0.6055], ["O", 0.1593, 0.5894, 0.8567], ["O", 0.0238, 0.9225, 0.6473], ["Al", 0.1606, 0.1464, 0.9275], ["O", 0.6103, 0.7053, 0.7426], ["O", 0.7519, 0.0147, 0.683], ["Hf", 0.2467, 0.7287, 0.8326], ["O", 0.8229, 0.4236, 0.6518], ["O", 0.4664, 0.1577, 0.8797], ["O", 0.103, 0.6437, 0.4649], ["O", 0.0954, 0.177, 0.9742], ["Al", 0.4891, 0.301, 0.7585], ["O", 0.5535, 0.3736, 0.8568], ["O", 0.467, 0.9529, 0.4996], ["O", 0.7555, 0.4928, 0.9407], ["O", 0.6386, 0.0017, 0.6107], ["O", 0.9789, 0.2951, 0.8899], ["Al", 0.6027, 0.308, 0.5683], ["O", 0.4234, 0.0078, 0.5777]]}, "definitions": "The barrier for holes is the channel's valence edge less the insulator's, and that for electrons is the insulator's conduction edge less the channel's. By our own rule, the glass's valence edge passes over one filled level for every 20 anions, which in oxides usually puts it 0.2 to 0.7 eV under the highest, and with nitrogen can put it further. Its conduction edge passes over up to as many empty levels that are spread over fewer than ten atoms.", "run_times": ["r²SCAN and HSE06 on the channel's crystal in our DFT code (8 atoms): 41 s on 16 vCPUs (AMD EPYC).", "melt, quench and vibrations of the glass with PET-MAD, 6 runs (112 atoms): 1,629 to 2,533 s each on 4 vCPUs (AMD EPYC).", "r²SCAN relaxation of the glass in our DFT code, 6 runs (112 atoms): 223 to 724 s each on 16 vCPUs (AMD EPYC, Intel Xeon).", "levels of the glass in our DFT code, once with HSE06 and twice with dielectric-dependent PBE0, 6 runs (112 atoms): 414 to 774 s each on 16 vCPUs (AMD EPYC, Intel Xeon).", "melt and quench of the insulator on the channel with PET-MAD, 10 runs (240 atoms): 598 to 1,535 s each on 16 vCPUs (AMD EPYC, Intel Xeon).", "r²SCAN relaxation of the stack in our DFT code, 10 runs (240 atoms): 207 to 866 s each on 16 vCPUs (AMD EPYC, Intel Xeon)."]}